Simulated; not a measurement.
{"formula": "Sc3Co2ZnIn3", "space_group": "P-6", "property": "orbital make-up of the electronic states", "method": {"name": "r²SCAN, with Löwdin's projections of the states", "program": "our DFT code", "known_error": "In our tests on 61 crystals, our DFT code and VASP agreed within 0.05 eV on a centre and 1 point on a share nine times in ten, but another choice of orbitals often changes a share by 10 to 60% of itself, and typically moves a centre by 0.1 eV, or by 0.3 for an early metal's d and 0.7 for a metal's p."}, "notes": ["Our DFT code projects the states on free atoms' orbitals, made orthogonal by Löwdin's method, and our own script averages over energy, so counts and shares are approximate.", "A shell's centre is the mean energy of the middle 80% of its filled states, over all its element's atoms, and its marks are the means around their 10% and 90% points. Its count includes its share of the bonds, so a formally empty shell has one too.", "In our tests against measurement (in arXiv:1505.05245 and arXiv:2007.11150), r²SCAN put the d states of Zn and Cd 1.6 to 3.2 eV too high.", "Energies are from the Fermi level, and states are counted down to −12 eV, or −17 for Sc 3d, Zn 3d, In 5s and In 5p. A shell may have gaps between its marks, so its centre is a mean and needn't be a level. Weight in a distant band can pull a mark far out, and the centre too.", "Densities of states are of both spins, and are converged to about 5%, except beside narrow peaks and in dips. Those at the Fermi level are averaged over about 0.1 eV, so beside a steep edge they take in its tail.", "The rest of the states lies in shells that aren't named, such as most elements' outer s, or in no orbital, as between the atoms. Most metals' empty p shells aren't projected on, so their neighbours' counts and shares take in part of that weight.", "The d shell of Sc is wide enough to take in part of the neighbours' states, so its weight in the filled states and at the Fermi level can be too high.", "These states are calculated without spin–orbit coupling, which would split In 5p.", "The remaining notes are on the crystal's structure and ground state.", "r²SCAN puts the magnetic metals Cr, Fe and Co too low in energy beside many of their compounds, so one that has been made can seem unstable, most of all where that element is among its competing phases.", "r²SCAN can give a metal moments that are too large, or that the real one lacks, and can choose the wrong order."], "caution": "The crystal's structure or ground state is in some doubt; see the notes after the results.", "structure": {"cell": {"a": 7.516, "c": 3.359}, "sites": [["Sc", "3j", 0.0341, 0.4098, 0], ["Co", "1a", 0, 0, 0], ["Co", "1d", "1/3", "2/3", 0.5], ["Zn", "1f", "2/3", "1/3", 0.5], ["In", "3k", 0.2753, 0.2654, 0.5]], "relaxed_in": "r²SCAN", "starting_structure": "a calculated one, made by putting other elements into a structure from the Materials Project or the Crystallography Open Database and relaxing it with the learned potential PET-OMat"}, "values": {"filled_shells": {"Sc 3d": {"electrons_per_atom": 1.9, "centre_eV": -1.62, "lower_mark_eV": -4.7, "upper_mark_eV": -0.2}, "Co 3d": {"electrons_per_atom": 7.9, "centre_eV": -1.57, "lower_mark_eV": -2.7, "upper_mark_eV": -0.5}, "Zn 3d": {"electrons_per_atom": 9.9, "centre_eV": -7.35, "lower_mark_eV": -7.5, "upper_mark_eV": -7.1}, "In 5s": {"electrons_per_atom": 1.2, "centre_eV": -5.96, "lower_mark_eV": -8.2, "upper_mark_eV": -2.5}, "In 5p": {"electrons_per_atom": 2.6, "centre_eV": -2.62, "lower_mark_eV": -6.1, "upper_mark_eV": -0.5}}, "states_at_the_fermi_level_per_eV_per_atom": 0.72, "mean_states_per_eV_per_atom_in_ranges_from_the_fermi_level": {"−1.5 to 0 eV": 1.01, "−0.3 to 0 eV": 0.86, "0 to 0.3 eV": 0.52, "0 to 1.5 eV": 0.51}, "shares_at_the_fermi_level_percent": {"Sc 3d": 38, "Co 3d": 27, "In 5p": 23, "In 5s": 1, "the rest": 11}, "states_at_the_fermi_level_per_eV_per_atom_of_its_element": {"Sc 3d": 0.82, "Co 3d": 0.89, "Zn 3d": 0.008, "In 5s": 0.025, "In 5p": 0.49}}, "ground_state": {"method": "r²SCAN", "program": "our DFT code", "energy_above_hull_meV_per_atom": 37, "magnetic_order": "ferrimagnetic", "kind_of_order_is_decided_in_this_method": false}, "notes_on_the_results": {"notes": ["Within 1.5 eV of the Fermi level the density of states, per eV and atom and averaged over about 0.1 eV, is highest (1.39) at −1.15 eV. It stays above half of that from −2.78 to +0.03 eV, which reaches beyond those 1.5 eV. Within 1.5 eV of the Fermi level it is lowest (0.18) at +0.60 eV.", "The remaining notes are on the crystal's structure and ground state.", "The magnetic order is undecided, since the lowest states are too close to rank with confidence."]}, "run_times": {"this_property": ["Our DFT code, r²SCAN single point with density of states (9 atoms, 396 k-points, 2,000-point k-mesh for the density of states, spin-polarised): 63 s on 16 vCPUs (AMD EPYC)."]}}